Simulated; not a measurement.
{"formula": "TiSn2O4", "space_group": "P4_2/mbc", "property": "point defect", "of": {"defect": "In on Sn's site"}, "method": {"name": "r²SCAN supercell at one k-point, searched from several starting structures in PBEsol, corrected for its size, and set against HSE06's band edges", "program": "VASP 6.6.1, with our DFT code for the band edges and the permittivity, and pydefect 0.10.1 for the correction", "known_error": "Twenty donors' levels were 0.15 eV from measured ones on average, but the seven deeper than 0.1 eV were 0.4 off and the worst 1.4; formation energies were 0.5 eV off for Schottky and Frenkel pairs, nearly all in halides, and a like calculation of neutral oxygen vacancies was 0.8 eV off."}, "notes": ["Charges from +1 to −1 were calculated, in a supercell of 56 atoms whose images lie 10.4 Å apart. There, at one mean-value k-point, away from Γ, VASP relaxed seven defect structures with PBEsol, and then, with r²SCAN, the best at each charge that the defect held. A relaxation stops, often at its first step in the second functional, once it is predicted to gain under 4 meV more in the first or 8 meV in the second, and that gain is counted. One that runs out of steps may have up to 50 meV left. The size correction (after Kumagai and Oba) uses a static permittivity of 22 to over 200 by axis.", "The remaining notes are on the crystal's structure and ground state.", "The gap in r²SCAN is typically 20 to 30% too narrow, by our tests."], "caution": "Some of these results are doubtful; see the notes after them.", "structure": {"cell": {"a": 8.535, "c": 5.922}, "sites": [["Ti", "4d", 0, 0.5, 0.25], ["Sn", "8h", 0.148, 0.1633, 0], ["O", "8g", 0.3366, 0.8366, 0.25], ["O", "8h", 0.0979, 0.6191, 0]], "relaxed_in": "r²SCAN", "starting_structure": "a calculated one from the Materials Project"}, "values": {"host_band_gap_eV": 1.96, "stable_charges": [1, 0, -1], "transition_levels": [{"charges": "+1/0", "above_valence_band_eV": 0.75, "below_conduction_band_eV": 1.21}, {"charges": "0/-1", "above_valence_band_eV": 0.85, "below_conduction_band_eV": 1.11}], "formation_energy_with_fermi_level_at_valence_band_top_eV": {"+1": 0.23, "0": 0.98, "-1": 1.83}, "formation_energy_with_fermi_level_in_mid_gap_eV": 0.85, "growth_for_these_energies": {"favours_the_defect": "most", "chemical_potentials_from_elements_at_0_K_eV": {"In": -0.42, "Sn": 0.0}, "in_equilibrium_with": ["the phases into which the crystal would decompose, in its place", "elemental Sn", "solid TiO₂ from the Materials Project", "solid In₂O₃ from the Materials Project"]}, "unpaired_electrons": {"+1": 0, "0": 1, "-1": 0}, "capture_of_a_carrier": {"charge_before": 0, "captures": "electron", "zero_phonon_line_eV": 1.11, "relaxation_energy_eV": 0.61, "mean_phonon_energy_meV": 46, "huang_rhys_factor": 13.3, "classical_barrier_to_nonradiative_capture_eV": 0.1, "emission_peak_if_radiative_eV": 0.5, "emission_width_at_300_K_eV": 0.47}}, "ground_state": {"method": "r²SCAN", "program": "our DFT code", "energy_above_hull_meV_per_atom": 23, "magnetic_order": "none"}, "notes_on_the_results": {"notes": ["Aligned by the mean electrostatic potential, HSE06's valence-band top lies 0.26 eV below r²SCAN's, and its conduction-band bottom 0.51 eV above r²SCAN's, whose gap is 1.19 eV with the supercell's settings. These values leave out spin–orbit coupling, which hardly changes the ground state's gap. Unless it is said below, a deep level stays put while those edges move, so its depth changes by that edge's shift.", "At a charge of −1, it has 3 O at 2.26 to 2.40 Å, where Sn had 3 O at 2.10 to 2.20 Å. At a charge of 0, with one unpaired electron and 40% of the atoms' spin on one In, it has 3 O at 2.12 to 2.23 Å, where Sn had 3 O at 2.10 to 2.20 Å. At a charge of +1, it has 3 O at 2.07 to 2.17 Å, where Sn had 3 O at 2.10 to 2.20 Å.", "These energies put the crystal 23 meV per atom above its competing phases of other formulas, which is within the functional's error, so it is taken as level with them, which narrows the chemical potentials' range or fixes them.", "At a charge of 0 the defect can capture an electron from the conduction-band bottom, which frees 1.11 eV. The atoms then move, by 3.8 amu^½ Å in mass-weighted distance, and give 0.61 eV to phonons, so the emission peaks at 0.50 eV. Of that relaxation, 0.25 eV is the correction for the cell's size, mostly for the ions' polarisation beyond it. The motion and its forces are only those within the cell. By the forces that set off that motion, the phonons' mean energy is 46 meV, and so the Huang–Rhys factor is 13. That makes the band 0.40 eV wide at half its height in the cold, and 0.47 eV at 300 K. The two states' parabolas cross 0.10 eV up, which is the classical barrier to capture without light. Any error in HSE06's gap passes into these energies. Stiff modes rule the phonons' mean energy, so the Huang–Rhys factor is a lower bound. The electron is taken from its band's edge, though by this method it first traps itself in this crystal, by 0.31 eV, which would lower the zero-phonon line by as much. In our tests in GaN, this method's emission peaks were 0.15 to 0.9 eV too low.", "O₂ is taken as no richer than at 1000 K and 1 bar, and all else is at 0 K. With the Fermi level less than 0.12 eV below the conduction-band bottom its energy is below zero, so it would form until it had pushed the Fermi level back.", "The charge 0 is stable by only 0.05 eV, which is within this method's error, so it may not be stable at all. Only the nearest neighbours are listed, so longer bonds may be left out."]}, "run_times": {"this_property": ["Our DFT code, r²SCAN single point (28 atoms, 24 k-points): 16 s on 4 vCPUs (Intel Xeon 6975P-C).", "Our DFT code, HSE06 single point with band energies (28 atoms, 54 k-points, bands at 1 k-point): 4.2 min on 16 vCPUs (AMD EPYC).", "Our DFT code, r²SCAN single point with band energies (28 atoms, 54 k-points, bands at 4 k-points): 20 s on 4 vCPUs (AMD EPYC).", "Our DFT code, r²SCAN DFPT Γ-point phonons, permittivity and Born charges with their ground state (28 atoms, 54 k-points, further k-points of its own for the field's response): 3.7 min on 16 vCPUs (AMD EPYC).", "Our DFT code, r²SCAN DFPT Γ-point phonons with their ground state (28 atoms, 192 k-points): 12 min on 16 vCPUs (Intel Xeon).", "pydefect, finite-size charge corrections, 9 runs: 2 to 3 s each on 4 vCPUs (AMD EPYC), summing to 21 s.", "Its runs, timed or not, include those on the perfect crystal, and any on an element, but not those behind its hull of competing phases."]}}